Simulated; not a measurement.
{"formula": "Sr3FeN3", "space_group": "Cmcm", "property": "phonon spectrum", "method": {"name": "harmonic phonons by finite displacements in r²SCAN", "program": "The DFT code for the forces and phonopy 4.13 for the dynamical matrices, with our own scripts for the force constants, their interpolation and the sums", "known_error": "In our tests of r²SCAN on magnetic insulators, mostly with a U, the highest optical frequency at Γ, without any longitudinal shift, was typically 1% from the measured one and at worst 35% (17 crystals), and the entropy, which lacks the spins' part, up to 22% too low (4). Those tests had phonopy's usual interpolation, and not this one, which hasn't been tested against measurement. It's least sure for the softest sound waves, which it can make too stiff or too soft, and so for the displacements, above all in layers, chains or molecules."}, "notes": ["The force constants are from frozen waves at 6 distinct wavevectors, on a superlattice that is at least 10 Å across. One further wave was calculated apart, and the interpolation doesn't use it.", "Its magnetic state has less symmetry than its space group, as has any distortion that comes with it, which can split modes, and where it makes two kinds of one named point, the softer is listed.", "The sums over the modes are given whether or not the crystal survives to each temperature, and leave out anharmonicity, thermal expansion and the spins' part.", "An instability between the calculated wavevectors could be missed, as could a weak one to a uniform strain.", "The Debye temperature is that of a Debye spectrum with the same mean frequency, and can lie far from the usual one, which rests on the sound waves.", "Wavevectors q are in the reciprocal axes of the conventional cell.", "The remaining notes are on the crystal's structure and ground state.", "r²SCAN can choose the wrong magnetic order, or give one to a crystal that really has none."], "caution": "Some of these results are doubtful; see the notes after them.", "values": {"has_imaginary_modes": false, "highest_frequency_cm-1": 693, "optical_frequencies_at_gamma_cm-1": [70, 82, 103, 108, 116, 120, 121, 127, 130, 139, 150, 157, 158, 161, 166, 179, 180, 191, 196, 197, 210, 256, 261, 263, 269, 281, 297, 299, 316, 336, 355, 390, 391, 585, 608, 625, 636, 653, 663], "frequencies_at_zone_boundary_cm-1": {"q = (1, 0, 0)": [29, 67, 78, 78, 92, 101, 107, 118, 121, 131, 133, 140, 154, 156, 160, 167, 167, 167, 172, 176, 183, 186, 203, 216, 219, 245, 249, 273, 275, 283, 310, 322, 370, 375, 378, 385, 588, 609, 618, 640, 640, 693], "q = (1/2, 1/2, 0)": [52, 59, 74, 79, 94, 97, 117, 118, 119, 121, 124, 135, 138, 140, 146, 166, 169, 173, 186, 186, 188, 191, 216, 218, 254, 256, 263, 269, 270, 281, 321, 321, 338, 355, 394, 411, 599, 620, 626, 631, 644, 691], "q = (0, 0, 1/2)": [68, 68, 76, 76, 79, 79, 109, 109, 126, 127, 140, 140, 146, 147, 167, 168, 169, 169, 179, 179, 202, 202, 220, 220, 258, 259, 305, 308, 321, 321, 335, 336, 366, 369, 405, 408, 589, 592, 629, 631, 656, 656], "q = (1, 0, 1/2)": [76, 76, 101, 101, 105, 105, 117, 118, 125, 125, 145, 145, 151, 152, 162, 162, 169, 169, 169, 170, 191, 192, 209, 209, 245, 248, 300, 302, 315, 316, 325, 328, 385, 385, 389, 390, 608, 609, 612, 613, 662, 662], "q = (1/2, 1/2, 1/2)": [77, 78, 94, 94, 100, 100, 114, 114, 122, 122, 132, 132, 141, 141, 161, 161, 174, 174, 182, 183, 199, 199, 210, 210, 263, 264, 297, 297, 322, 322, 345, 346, 358, 359, 403, 403, 607, 608, 627, 628, 650, 651]}, "dispersion_cm-1": {"(ζ, 0, 0)": {"ζ = 0": [0, 0, 0, 70, 82, 103, 108, 116, 120, 121, 127, 130, 139, 150, 157, 158, 161, 166, 179, 180, 191, 196, 197, 210, 256, 261, 263, 269, 281, 297, 299, 316, 337, 355, 390, 391, 585, 608, 625, 636, 653, 663], "ζ = 1/2*": [41, 46, 76, 86, 95, 104, 105, 108, 126, 127, 128, 140, 141, 143, 148, 165, 166, 176, 183, 186, 188, 203, 204, 211, 253, 254, 258, 265, 272, 283, 314, 327, 344, 352, 398, 404, 595, 613, 632, 639, 639, 680], "ζ = 1": [29, 67, 78, 78, 92, 101, 107, 118, 121, 131, 133, 140, 154, 156, 160, 167, 167, 167, 172, 176, 183, 186, 203, 216, 219, 245, 249, 273, 275, 283, 310, 322, 370, 375, 378, 385, 588, 609, 618, 640, 640, 693]}, "(0, ζ, 0)": {"ζ = 0": [0, 0, 0, 70, 82, 103, 108, 116, 120, 121, 127, 130, 139, 150, 157, 158, 161, 166, 179, 180, 191, 196, 197, 210, 256, 261, 263, 269, 281, 297, 299, 316, 337, 355, 390, 391, 585, 608, 625, 636, 653, 663], "ζ = 1/2*": [30, 43, 64, 84, 93, 96, 104, 114, 120, 124, 129, 132, 147, 147, 158, 162, 167, 170, 180, 182, 188, 189, 207, 216, 249, 252, 254, 265, 278, 289, 305, 330, 343, 370, 382, 390, 585, 620, 623, 632, 644, 683], "ζ = 1": [29, 67, 78, 78, 92, 101, 107, 118, 121, 131, 133, 140, 154, 156, 160, 167, 167, 167, 172, 176, 183, 186, 203, 216, 219, 245, 249, 273, 275, 283, 310, 322, 370, 375, 378, 385, 588, 609, 618, 640, 640, 693]}, "(0, 0, ζ)": {"ζ = 0": [0, 0, 0, 70, 82, 103, 108, 116, 120, 121, 127, 130, 139, 150, 157, 158, 161, 166, 179, 180, 191, 196, 197, 210, 256, 261, 263, 269, 281, 297, 299, 316, 337, 355, 390, 391, 585, 608, 625, 636, 653, 663], "ζ = 1/4*": [34, 42, 73, 82, 85, 95, 99, 113, 115, 123, 126, 133, 149, 158, 160, 166, 169, 174, 177, 192, 192, 198, 206, 213, 259, 262, 281, 285, 307, 309, 322, 327, 351, 355, 397, 399, 585, 604, 627, 633, 653, 661], "ζ = 1/2": [68, 68, 76, 76, 79, 79, 109, 109, 126, 127, 140, 140, 146, 147, 167, 168, 169, 169, 179, 179, 202, 202, 220, 220, 258, 259, 305, 308, 321, 321, 335, 336, 366, 369, 405, 408, 589, 592, 629, 631, 656, 656]}}, "density_of_states": {"bin_width_cm-1": 40, "percent_of_modes": [1, 6, 14, 15, 16, 6, 7, 7, 7, 5, 2, 0, 0, 0, 2, 8, 4, 1]}, "mean_frequency_cm-1": 261, "mean_frequency_by_element_cm-1": {"Sr": 133, "Fe": 264, "N": 388}, "debye_temperature_of_the_mean_frequency_K": 501, "widest_gap_cm-1": 173, "branch_groups": [{"branches": 36, "range_cm-1": [0, 411], "kinetic_energy_percent": {"Sr": 50, "N": 36, "Fe": 14}}, {"branches": 6, "range_cm-1": [584, 693], "kinetic_energy_percent": {"N": 83, "Fe": 17}}], "zero_point_energy_meV_per_atom": 48.6, "vibrational_free_energy_meV_per_atom": {"50 K": 48, "100 K": 46, "200 K": 32, "298 K": 8, "600 K": -102, "1000 K": -306}, "vibrational_entropy_J_per_K_mol_atoms": {"50 K": 2.3, "100 K": 8.0, "200 K": 18.6, "298 K": 26.6, "600 K": 42.5, "1000 K": 54.9}, "isochoric_heat_capacity_J_per_K_mol_atoms": {"50 K": 5.0, "100 K": 11.9, "200 K": 18.5, "298 K": 21.3, "600 K": 23.8, "1000 K": 24.5}, "isochoric_specific_heat_at_298_K_J_per_g_K": 0.413, "mean_on_site_force_constant_N_per_m": {"Sr": 105, "Fe": 328, "N": 147}, "rms_displacement_along_one_axis_at_298_K_Å": {"Sr": 0.089, "Fe": 0.077, "N": 0.097}, "rms_displacement_along_one_axis_at_0_K_Å": {"Sr": 0.041, "Fe": 0.04, "N": 0.063}, "rms_displacement_by_axis_at_298_K_Å": {"Sr": {"a": 0.094, "b": 0.087, "c": 0.085}, "Fe": {"a": 0.085, "b": 0.072, "c": 0.075}, "N": {"a": 0.099, "b": 0.091, "c": 0.099}}}, "structure": {"cell": {"a": 8.924, "b": 10.508, "c": 5.365}, "sites": [["Sr", "4c", 0, 0.1089, 0.25], ["Sr", "8g", 0.2132, 0.3797, 0.25], ["Fe", "4c", 0, 0.6999, 0.25], ["N", "4c", 0, 0.8727, 0.25], ["N", "8g", 0.1887, 0.6365, 0.25]], "relaxed_in": "r²SCAN", "starting_structure": "a guess, made by putting other elements into a known structure and scaling its cell"}, "ground_state": {"method": "r²SCAN", "program": "dft", "energy_above_hull_meV_per_atom": 55, "magnetic_order": "antiferromagnetic"}, "notes_on_the_results": {"notes": ["For the interpolation, each force constant is shared among its pair's periodic images, with weights that fall as the seventh power of their distance, and the shares are then adjusted to meet Born and Huang's conditions of rotational invariance and zero stress. That leaves the modes at the superlattice's own wavevectors as they were calculated.", "Calculated apart, the lowest mode is 22 cm⁻¹ at q = (0, 1/3, 0), where the interpolation gives 22.", "No Born charges could be had, so the LO–TO splitting is left out near Γ, and the top of each band of modes may be too low. So may the highest frequency, and any gap between the bands may be too wide or not be real.", "The zone's boundary is listed only where a wave doubles the cell. The softest mode there has 64% of its kinetic energy on Sr, 19% on N and 17% on Fe. N moves furthest.", "The forces are those of its calculated antiferromagnetic order at 0 K.", "The dispersion's lines are in the reciprocal axes of the conventional cell, and run from Γ up to the wave that doubles the primitive cell. A point with * is interpolated, which is least sure for the lowest branches, and can make a real mode imaginary, or an imaginary one real. The moments make some equivalent directions unlike. Each line is only one of those, and its indices don't say which. Without the LO–TO splitting, its longitudinal modes may be too low at ζ = 0, and any interpolated point is less sure.", "The remaining notes are on the crystal's structure and ground state.", "The crystal lies 55 meV per atom above another structure of this formula, one from the Materials Project in space group P6_3/m.", "Without a U, the gap in r²SCAN of a compound with moments on an open d shell can be several times too narrow."]}, "run_times": {"this_property": ["r²SCAN single point, 117 runs (spin-polarised): from 33 s (28 atoms, 120 k-points) to 23 min (168 atoms, 18 k-points) on 16 vCPUs, summing to 6.2 h.", "PBEsol+U single point, 8 runs (28 atoms, spin-polarised): from 13 s (32 k-points) to 35 s (96 k-points) on 16 vCPUs, summing to 3.2 min.", "PBEsol+U search for the lowest filling of the orbitals (28 atoms, 8 k-points, spin-polarised, light settings): 9 s on 4 vCPUs (AMD EPYC).", "PBEsol+U relaxation (28 atoms, 48 k-points, spin-polarised, 6 steps): 44 s on 16 vCPUs (Intel Xeon).", "PBEsol+U single point with band energies, 2 runs (28 atoms, 96 k-points, spin-polarised): 32 s (bands at 5 k-points) and 54 s (bands at 87 k-points) on 16 vCPUs (Intel Xeon).", "phonopy, phonon spectrum and thermal properties from given force constants (14 atoms): 2 s on 4 vCPUs (AMD EPYC).", "phonopy, phonon spectrum and thermal properties from given force constants (14 atoms): 1 s on 1 vCPU (Intel Xeon).", "phonopy, phonon density of states from given force constants (14 atoms): 1 s on 1 vCPU (Intel Xeon).", "phonopy, phonon dispersion from given force constants (14 atoms): 1 s on 1 vCPU (Intel Xeon).", "Together these used 100 vCPU-hours."]}}